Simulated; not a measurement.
{"fragment": "AlI3", "formula": "AlI3", "covered_by": "F*, 21 in the cell, or 15.1 a nm²", "face": "Al₃Ta(110)", "about": "Part of a network of reactions for the thermal atomic layer deposition of Al3Ta on itself. The slab was cut from the crystal at rev-vdW-DF2's lattice (a = 3.846, c = 8.550 Å), and is 8.1 Å thick, with its lowest 57% of atoms held and Al outermost. In rev-vdW-DF2 it had the lowest surface energy of 23 endings of 9 low-index faces that aren't polar, each in its smallest cell, at chemical potentials midway between those of the film's equilibria with its two neighbouring solids. In rev-vdW-DF2's tests of this slab with Cl, CO and an adatom, a finer k-mesh than the energies' moved an energy of adsorption by up to 0.01 eV (0.7%), a wider cell (where the site was the same) by 0.01 eV (0.6%), and more held layers by 0.04 eV (2.3%), where the percentages are of those energies' mean size.", "method": "Plane-wave PAW DFT in our DFT code. rev-vdW-DF2 made the structures and vibrations, from starts that learned potentials proposed, and r²SCAN+rVV10, optB88-vdW and RPBE are single points on those structures. optB88-vdW is close kin to rev-vdW-DF2, so their agreement shows little. RPBE has no dispersion, so it binds large fragments too weakly, to the slab and to each other. A star marks what is adsorbed. Energies are electronic, with no zero-point energy unless they say so. PET-MAD ran with D3 dispersion. The slab is Al66Ta18, with its lowest 48 atoms held, in a cell of 1.40 nm² by 30 Å, with a dipole correction. Its k-mesh is 2×2 shifted for structures and 3×3 for energies, which are extrapolated from a Gaussian smearing of 0.2 eV. Each energy had a search for lower electronic states. rev-vdW-DF2's also tested for a magnet, and the other methods have spin only where it found one. In a bond or a structure the slab's atoms are marked (s) and the layer's (l), and z is from the slab's highest atom under the layer alone. Atoms count as bonded within 1.22 times the sum of their covalent radii plus 0.1 Å, and hollows of different stacking aren't told apart. Wavenumbers are with the slab held still, so by the reduced mass the stretch of a bond to one of its atoms is too low, by up to about half where that atom is much the lighter. The layer is held still too, so the stretch of a heavy atom's bond to one of its light atoms can be several times too low. The layer's copies are spectators, and whatever the equation names is added to them. Every structure has that same count, which stay whole on the slab but are arranged anew, and its energy is taken against the layer alone, as its own search arranged it, which needn't be the lowest way. What is added can squeeze the spectators into the rest of a small cell, which can cost more than on a wide face at this coverage. Only a metal atom that is added, bare or in a complex, may bond to spectators, and not if one of its ligands is their like. Any other bond to one counts as another species, and so as another step. Whether such a layer would form, or last at a process's temperature, isn't tested here.", "the_layer_alone_in_rev-vdW-DF2": {"copies_by_their_bonds": {"F to 2 Al": 15, "F to 1 Al and 1 Ta": 3, "F to 1 Al": 2, "F to 2 Al and 1 Ta": 1}, "copies_under_a_slab_atom": 1, "it_rebuilds_the_face": "It moves atoms of the slab by up to about 1.6 Å."}, "known_errors": ["Against 9 binding energies of H, O and small molecules on Ru, Rh and Ir, derived from measurements, the mean absolute error was 0.33 eV (29% of the mean size) in rev-vdW-DF2, 0.49 (43%) in r²SCAN+rVV10, 0.33 (29%) in optB88-vdW and 0.29 (25%) in RPBE. In rev-vdW-DF2, all of them were too strong. RPBE's error is mostly that of NH₃ and two alkanes, which it binds too weakly or not at all. In rev-vdW-DF2, 7 differences between them of over 0.2 eV (0.61 on average) were 25% off, and 100% had the right sign. So rev-vdW-DF2 missed our pass mark (0.2 eV and 25%, with differences under 50% off and 85% right in sign). Trends between faces are barely tested. No measured case had a halogen, a precursor or a large ligand, or was on Mo or a compound.", "In all 26 whole reactions that were checked against tabulated enthalpies (of metal halides, carbonyls and RuO₄), all four methods put the way from the gaseous precursor to the film too far uphill, by a mean 1.6 to 1.9 eV a molecule (47% to 57% of the mean size). Their spread doesn't show this error, and how it's shared among the steps is unknown.", "That check is of clean faces. Among spectators only two values were checked, water's binding among O on Ru and CO's barrier to burning among O on Rh (with 0.44 of a layer, against the measured 0.5), and the mean absolute error was 0.18 eV (20% of the mean size) in rev-vdW-DF2, 0.33 (37%) in r²SCAN+rVV10, 0.18 (21%) in optB88-vdW and 0.27 (30%) in RPBE. These are too few for a pass.", "A lower arrangement may exist. A fragment that is no step's reactant has seldom had such a start.", "Of 161 random states and tops on covered faces, a search twice as long from another seed found one lower by over 0.1 eV for 29 (18%), by 1.12 eV at most, and only a higher one for 25. It found one for 1 of the 2 that had none.", "In 14 random cases with no spin in the narrower cells, VASP's r²SCAN+rVV10 gave the saddles' heights over their two ends within 0.008 eV of this program's on average (1.0% of their mean size), and 0.04 eV at worst."], "search": "The learned potential PET-MAD relaxed 112 starts, and then 96 changes to the lowest. The starts brought the free molecule down onto the layer or into a hole in it, or took its poses from the clean face, so a lower form may lie behind a barrier. Some were set aside, as one of the slab's atoms left its site (21 starts); it broke up (8 starts). Another learned potential relaxed the lowest again. DFT relaxed 8 of the proposed structures. The given state is from one that was taken from the path of a step.", "reaction": "AlI3(g) → AlI3*", "its_energy_eV": {"covered": {"r²SCAN+rVV10": -1.49, "optB88-vdW": -1.44, "RPBE": -0.31, "signs": "agree"}, "clean": {"rev-vdW-DF2": -2.66, "r²SCAN+rVV10": -2.75, "optB88-vdW": -2.6, "RPBE": -1.57}}, "rise_from_the_clean_face_eV": {"rev-vdW-DF2": 1.45, "r²SCAN+rVV10": 1.26, "optB88-vdW": 1.16, "RPBE": 1.26, "range": "0.29 eV, 23% of their mean size (0.29 eV without RPBE)", "signs": "agree"}, "in_rev-vdW-DF2": {"bonded": "no bond to the slab; Al to a spectator's F", "bonded_on_the_clean_face": "Al to 4 Al and 1 Ta; I to 2 Al; I to 1 Al (×2)", "bonds_to_the_slab_Å": "none, and the nearest contact is 3.48 Å", "own_bonds_Å": {"Al1–I2": 2.5, "Al1–I3": 2.52, "Al1–I4": 2.53}, "bader_charge_e": 0.12, "bader_charges_e": {"Al1": 2.19, "I2": -0.69, "I3": -0.7, "I4": -0.69}, "work_function_eV": {"the_layer_alone": 5.48, "with_it": 6.24}, "wavenumbers_cm-1": "13 17 21 43 44 49 71 75 138 301 364 385", "to_the_nearest_spectators_Å": ["Al1–F(l) 1.88", "I4–F(l) 3.42", "I2–F(l) 3.48"], "structure_Å": "Al1 0.00 0.00 3.18; I2 -1.44 -1.87 4.02; I3 -0.67 2.36 3.74; I4 2.48 -0.51 3.28; F(l) -0.20 0.03 1.31; F(l) 3.85 -1.90 0.47; F(l) -1.92 -2.21 0.59"}, "notes": ["AlI3* is bound differently on the clean face (Al to 4 Al and 1 Ta; I to 2 Al; I to 1 Al (×2)), so the two faces' values are of unlike states."], "doubts": ["Some of these results are doubtful; see the notes after them."], "notes_on_the_results": {"doubts": ["AlI3*, with the layer, moves an atom of the slab by about 1.65 Å, so it doesn't simply lie on the face as that was cut.", "On PET-MAD 17 of 112 starts of AlI3* broke up, so it may split where it reaches the slab, as most of those starts put it in a ready hole in the layer. Its state is only the lowest that stayed whole."]}, "run_times": ["a search for a fragment's layers with the learned potential PET-MAD (114 atoms): 6,255 s on 16 vCPUs (AMD EPYC).", "anneals by molecular dynamics, and relaxations with a learned potential, and not DFT (105 atoms): 99 s on one shared H100.", "relaxations with a learned potential, and not DFT, 2 runs (105 to 109 atoms): 2 s each on one shared H100.", "rev-vdW-DF2 relaxation of a slab in our DFT code, 13 runs (105 to 109 atoms): 83 to 463 s each on 16 vCPUs (AMD EPYC, Intel Xeon).", "rev-vdW-DF2 single point on a slab in our DFT code, with a search for lower electronic states, 6 runs (105 to 109 atoms): 30 to 989 s each on 16 vCPUs (AMD EPYC, Intel Xeon).", "a search for a fragment's poses with the learned potential PET-MAD (88 atoms): 657 s on 16 vCPUs (AMD EPYC).", "a search for a fragment's poses among spectators with the learned potential PET-MAD (109 atoms): 1,232 s on 16 vCPUs (AMD EPYC).", "r²SCAN+rVV10 single point on a slab in our DFT code, with a search for lower electronic states, 3 runs (105 to 109 atoms): 320 to 443 s each on 16 vCPUs (Intel Xeon).", "optB88-vdW single point on a slab in our DFT code, with a search for lower electronic states, 3 runs (105 to 109 atoms): 71 to 97 s each on 16 vCPUs (AMD EPYC, Intel Xeon).", "RPBE single point on a slab in our DFT code, with a search for lower electronic states, 3 runs (105 to 109 atoms): 49 to 64 s each on 16 vCPUs (AMD EPYC, Intel Xeon).", "rev-vdW-DF2 force constants of an adsorbate by finite differences in our DFT code (109 atoms): 429 s on 16 vCPUs (AMD EPYC)."]}